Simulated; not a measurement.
{"material": "amorphous SiO₂/largely crystalline HfO₂ with an oxide layer of 75% Yb and 25% Ta", "family": "dipole layers between amorphous silica and largely crystalline hafnia", "design": {"dopant": "Yb", "codopant": "Ta", "share": 25}, "added_cations_1e14_per_cm2": {"Ta": 1.81, "Yb": 5.44}, "method": "Learned potentials made this structure. NEP89 quenched the two films, and PET-MAD relaxed them, and then, with every mass set to 25 u, melted the middle of the stack at 5000 K, held it at 3200 K for 4.5 ps, cooled it to 1400 K in 9 ps and then to 100 K, and relaxed it. r²SCAN in VASP at 420 eV (PAW, Γ point, dipole correction) then relaxed it for up to 12 steps, towards 0.12 eV/Å. Atoms tagged 0 stayed where the potentials put them, and those tagged 2 moved as one body. A threshold shift is the vacuum step of a blank, which is the same stack with a layer of HfO₂, less this stack's. The learned potential is poor for open 4f shells, so it melted Lu in place of Yb, and only the DFT relaxation tells the two apart. There Yb is trivalent, with its 4f electrons held in the core, so their levels are left out of the gap. Our DFT code has no PAW file of Eu, Gd or Yb with 4f in the core, so VASP calculated these cells. The undoped ones are our DFT code's.", "check_against_measurements": "This method missed its check: for six elements, differences between mean shifts were 0.32 V off, where 0.25 was allowed and predicting no change gives 0.44. That supports a large change's direction, and not its size. The other quantities are unchecked. No measured shift was compared for Yb.", "limits": "There is no silicon channel, gate metal or fixed charge, and the layer was put at the interface by hand. The potentials have no explicit long-range electrostatics. PET-MAD's energies favour large dipoles more than r²SCAN's do, so it probably exaggerates differences between layers. The slab's free faces can set its gap. The melt's height is fixed by an assumed volume for each oxide, which the added thickness mostly repeats.", "note": "This is one small glass. Its step scatters from glass to glass by 0.6 to 1.2 V, depending on the layer, so only the mean of many is a prediction. A state's shares are of its weight inside VASP's PAW spheres, and another division would give other shares.", "zero_of_the_shifts": "The blank only adds HfO₂ to HfO₂, which should shift nothing, yet its vacuum step lies 0.26 ± 0.05 V from that of the stack with no layer, for an unknown cause. So the zero of these shifts is unsure by about that much, and those from the blank were mostly more negative than the measured ones.", "threshold_shift_of_all_cells_V": {"mean": 0.003, "standard_error": 0.075, "cells": 128, "mean_from_the_stack_with_no_layer": 0.268}, "r2SCAN": {"vacuum_step_hafnia_less_silica_eV": -1.799, "slab_gap_eV": 3.848, "highest_filled_state_shares": {"Si": 0.0, "O": 0.92, "Hf": 0.01, "Ta": 0.02, "Yb": 0.05}, "lowest_empty_state_shares": {"Si": 0.01, "O": 0.13, "Hf": 0.14, "Ta": 0.66, "Yb": 0.06}, "threshold_shift_V": -0.222, "largest_force_left_eV_per_angstrom": 0.077, "dopants": {"Ta": {"effective_coordination_number": 5.04, "oxygen_bond_angstrom": 1.95, "share_of_its_oxygens_on_Si": 0.18, "share_of_its_oxygens_on_Hf": 0.36}, "Yb": {"effective_coordination_number": 5.03, "oxygen_bond_angstrom": 2.191, "share_of_its_oxygens_on_Si": 0.38, "share_of_its_oxygens_on_Hf": 0.52}}, "Si_O_Si_bridges": 42, "oxygens_on_one_Si": 12, "O_O_bonds": 0}, "structure_from_the_learned_potentials": {"cell_angstrom": [10.5, 10.5, 29.0], "elements": "Si O O Si O O Si O O O O O O O O O O O Si Si O Si O O O O Si Si O O Si O O Si Si O Si O Si Si O O O O Si Si O O O O O O O Si Si O O O Si Si Si O O Si O O O Si O O O Si O Hf Hf O Hf O O O Hf O O Hf O O O O O O Hf Hf Hf O O O O Hf O Hf Hf O O Hf Hf O O Hf O Hf Hf O Hf O Hf O Hf O O O O O Hf O O Hf O O O Hf O O O O O O O O O O O Hf O Hf O O O O O O O Ta Yb Yb Ta O Yb O O O Yb O O Yb O Yb", "tags": "1101100101110010011011110110010001000101000001111001001000110110100010101112221221122122211212112222111212211222211211112211221211212112212211121111111111111111111111", "positions_angstrom": [[6.045, 7.857, 12.01], [4.466, 7.95, 11.634], [6.627, 9.704, 5.251], [9.424, 0.466, 10.622], [6.979, 7.609, 15.906], [6.718, 4.893, 7.445], [4.509, 2.993, 8.158], [5.873, 2.963, 9.055], [7.6, 8.615, 7.542], [8.163, 0.955, 11.59], [3.505, 4.351, 16.55], [9.026, 9.712, 9.69], [5.556, 5.339, 5.107], [1.045, 4.351, 5.768], [4.079, 9.636, 9.674], [8.348, 3.036, 8.108], [1.243, 9.675, 5.382], [7.658, 4.81, 9.886], [1.572, 6.187, 13.865], [0.204, 8.68, 6.158], [6.428, 0.037, 15.942], [7.176, 0.118, 12.635], [2.376, 1.384, 16.885], [1.324, 5.627, 12.352], [4.457, 6.346, 7.227], [6.063, 1.05, 13.219], [6.648, 6.511, 14.751], [7.862, 9.688, 6.328], [9.864, 2.401, 6.071], [1.841, 7.768, 13.937], [4.021, 10.445, 8.267], [7.293, 3.114, 5.66], [2.915, 6.08, 5.134], [0.787, 2.621, 9.655], [3.371, 5.82, 8.29], [4.822, 3.277, 6.578], [7.117, 3.914, 8.688], [10.498, 0.238, 11.833], [1.555, 5.878, 6.024], [8.265, 6.197, 10.436], [3.652, 4.265, 8.707], [3.831, 10.454, 5.147], [1.917, 5.953, 7.605], [3.85, 1.557, 8.357], [6.113, 4.17, 6.106], [3.979, 5.494, 15.554], [6.976, 6.879, 11.167], [3.658, 9.918, 15.88], [6.68, 9.316, 11.848], [1.891, 1.73, 6.0], [5.171, 9.845, 7.286], [1.964, 1.78, 10.333], [8.015, 0.734, 6.816], [0.844, 2.901, 6.504], [0.086, 4.751, 11.812], [9.223, 9.119, 5.65], [2.683, 10.059, 7.432], [0.941, 3.118, 8.118], [3.463, 8.214, 10.345], [9.102, 8.58, 8.528], [2.395, 0.167, 5.945], [3.069, 5.548, 14.225], [10.082, 3.666, 12.941], [8.362, 2.306, 6.637], [3.522, 6.84, 9.523], [4.749, 7.971, 5.228], [0.517, 7.113, 5.766], [4.431, 6.442, 5.613], [8.932, 7.147, 9.275], [0.293, 8.938, 7.765], [9.936, 1.674, 9.715], [5.069, 9.499, 5.687], [8.266, 4.994, 16.7], [9.098, 3.804, 18.147], [8.92, 0.408, 18.562], [3.715, 9.126, 22.073], [4.832, 7.377, 22.362], [6.197, 0.374, 23.834], [0.261, 7.447, 20.116], [3.713, 5.631, 22.074], [4.83, 0.376, 22.359], [10.192, 5.563, 18.254], [10.307, 2.09, 18.4], [7.496, 9.12, 23.463], [3.715, 2.128, 22.072], [7.606, 7.218, 19.417], [8.965, 5.623, 22.074], [6.241, 2.12, 21.876], [8.64, 0.37, 23.885], [7.947, 9.259, 17.914], [6.454, 5.645, 19.843], [2.247, 9.124, 23.467], [1.005, 5.558, 19.73], [3.391, 3.878, 23.886], [1.02, 1.228, 14.574], [2.255, 3.586, 19.394], [8.64, 3.869, 23.884], [4.83, 3.879, 22.36], [8.644, 7.372, 23.891], [7.492, 2.12, 23.46], [3.944, 4.041, 18.444], [7.747, 2.05, 18.128], [5.108, 3.871, 20.242], [2.244, 2.126, 23.462], [6.332, 2.072, 19.677], [0.948, 3.877, 23.836], [8.966, 9.12, 22.073], [1.1, 9.302, 19.626], [5.846, 7.485, 13.609], [10.084, 7.372, 22.365], [10.08, 3.872, 22.36], [0.995, 9.115, 21.882], [7.495, 5.621, 23.463], [10.231, 0.347, 20.288], [6.516, 9.05, 19.682], [3.396, 7.379, 23.893], [1.132, 2.067, 19.898], [5.09, 7.394, 20.209], [4.224, 2.232, 14.878], [5.557, 5.348, 15.131], [6.243, 9.118, 21.878], [6.203, 7.372, 23.836], [9.216, 4.501, 14.873], [7.632, 4.081, 19.554], [6.198, 3.875, 23.834], [2.244, 5.627, 23.466], [2.337, 0.515, 19.744], [0.991, 2.12, 21.878], [5.318, 5.603, 18.2], [0.416, 1.396, 16.543], [6.242, 5.622, 21.878], [9.108, 0.539, 16.255], [0.992, 5.62, 21.88], [8.245, 10.163, 13.84], [2.033, 8.663, 10.822], [3.39, 0.378, 23.884], [8.964, 2.119, 22.07], [5.27, 9.024, 18.156], [0.953, 7.371, 23.841], [0.949, 0.376, 23.835], [5.104, 0.367, 20.135], [4.094, 7.362, 18.228], [3.884, 7.034, 16.179], [10.08, 0.371, 22.36], [2.674, 8.713, 18.577], [9.397, 5.823, 11.5], [10.327, 3.866, 20.244], [7.559, 0.31, 20.021], [8.18, 2.745, 14.474], [10.175, 3.232, 16.262], [0.27, 10.063, 17.962], [2.992, 0.926, 14.981], [3.854, 0.194, 18.203], [9.651, 1.589, 13.451], [8.02, 9.501, 15.762], [2.791, 5.957, 18.93], [6.317, 1.92, 15.095], [7.906, 5.818, 14.082], [9.447, 8.288, 15.975], [3.149, 10.38, 13.359], [8.726, 7.04, 17.466], [4.898, 2.225, 18.21], [0.484, 3.996, 10.457], [2.072, 0.085, 11.532], [0.368, 5.636, 14.786], [3.717, 8.421, 14.335]]}, "structure_after_r2SCAN": {"cell_angstrom": [10.5, 10.5, 29.0], "elements": "Si O O Si O O Si O O O O O O O O O O O Si Si O Si O O O O Si Si O O Si O O Si Si O Si O Si Si O O O O Si Si O O O O O O O Si Si O O O Si Si Si O O Si O O O Si O O O Si O Hf Hf O Hf O O O Hf O O Hf O O O O O O Hf Hf Hf O O O O Hf O Hf Hf O O Hf Hf O O Hf O Hf Hf O Hf O Hf O Hf O O O O O Hf O O Hf O O O Hf O O O O O O O O O O O Hf O Hf O O O O O O O Ta Yb Yb Ta O Yb O O O Yb O O Yb O Yb", "tags": "1101100101110010011011110110010001000101000001111001001000110110100010101112221221122122211212112222111212211222211211112211221211212112212211121111111111111111111111", "positions_angstrom": [[6.058, 8.003, 11.965], [4.468, 7.979, 11.62], [6.627, 9.704, 5.251], [9.375, 0.544, 10.615], [7.076, 7.901, 15.869], [6.718, 4.893, 7.445], [4.509, 2.993, 8.158], [5.876, 2.96, 9.052], [7.6, 8.615, 7.542], [8.098, 1.101, 11.504], [3.55, 4.687, 16.507], [9.019, 9.765, 9.682], [5.556, 5.339, 5.107], [1.045, 4.351, 5.768], [4.074, 9.623, 9.66], [8.348, 3.036, 8.108], [1.243, 9.675, 5.382], [7.61, 4.871, 9.875], [1.605, 6.45, 13.748], [0.204, 8.68, 6.158], [6.554, 0.439, 15.978], [7.116, 0.306, 12.567], [2.505, 1.656, 16.759], [1.378, 5.767, 12.279], [4.457, 6.346, 7.227], [6.079, 1.29, 13.204], [6.732, 6.784, 14.729], [7.862, 9.688, 6.328], [9.864, 2.401, 6.071], [1.83, 8.043, 13.771], [4.021, 10.445, 8.267], [7.293, 3.114, 5.66], [2.915, 6.08, 5.134], [0.799, 2.638, 9.657], [3.371, 5.82, 8.29], [4.822, 3.277, 6.578], [7.117, 3.914, 8.688], [10.412, 0.327, 11.864], [1.555, 5.878, 6.024], [8.266, 6.242, 10.423], [3.652, 4.265, 8.707], [3.831, 10.454, 5.147], [1.917, 5.953, 7.605], [3.85, 1.557, 8.357], [6.113, 4.17, 6.106], [4.039, 5.815, 15.5], [7.037, 7.032, 11.162], [3.774, 10.176, 15.761], [6.563, 9.516, 11.787], [1.891, 1.73, 6.0], [5.171, 9.845, 7.286], [1.952, 1.751, 10.314], [8.015, 0.734, 6.816], [0.844, 2.901, 6.504], [0.155, 4.834, 11.785], [9.223, 9.119, 5.65], [2.683, 10.059, 7.432], [0.941, 3.118, 8.118], [3.446, 8.219, 10.336], [9.11, 8.61, 8.532], [2.395, 0.167, 5.945], [3.153, 5.93, 14.155], [10.179, 3.788, 12.96], [8.362, 2.306, 6.637], [3.515, 6.836, 9.528], [4.749, 7.971, 5.228], [0.517, 7.113, 5.766], [4.431, 6.442, 5.613], [8.952, 7.174, 9.263], [0.293, 8.938, 7.765], [9.93, 1.729, 9.706], [5.069, 9.499, 5.687], [8.411, 5.307, 16.636], [9.255, 4.144, 18.053], [9.057, 0.769, 18.503], [3.899, 9.51, 21.964], [5.016, 7.761, 22.253], [6.381, 0.758, 23.725], [0.426, 7.822, 20.016], [3.898, 6.015, 21.965], [5.014, 0.76, 22.25], [10.368, 5.897, 18.153], [10.462, 2.426, 18.298], [7.68, 9.504, 23.354], [3.899, 2.512, 21.963], [7.749, 7.57, 19.306], [9.149, 6.007, 21.965], [6.426, 2.504, 21.767], [8.824, 0.754, 23.776], [8.097, 9.624, 17.858], [6.599, 6.008, 19.736], [2.431, 9.508, 23.358], [1.159, 5.928, 19.632], [3.575, 4.262, 23.777], [1.107, 1.461, 14.486], [2.394, 3.969, 19.307], [8.824, 4.252, 23.775], [5.014, 4.263, 22.251], [8.829, 7.756, 23.782], [7.676, 2.503, 23.351], [4.083, 4.414, 18.375], [7.913, 2.402, 18.068], [5.265, 4.243, 20.148], [2.428, 2.51, 23.353], [6.477, 2.435, 19.575], [1.132, 4.261, 23.727], [9.151, 9.504, 21.964], [1.261, 9.683, 19.523], [5.909, 7.721, 13.588], [10.268, 7.756, 22.256], [10.264, 4.255, 22.252], [1.18, 9.499, 21.774], [7.679, 6.005, 23.354], [10.392, 0.727, 20.193], [6.675, 9.405, 19.579], [3.58, 7.763, 23.784], [1.278, 2.448, 19.795], [5.259, 7.764, 20.118], [4.235, 2.546, 14.726], [5.626, 5.634, 15.125], [6.427, 9.502, 21.77], [6.387, 7.756, 23.727], [9.292, 4.738, 14.79], [7.785, 4.464, 19.438], [6.382, 4.259, 23.725], [2.428, 6.011, 23.357], [2.472, 0.907, 19.595], [1.176, 2.504, 21.769], [5.439, 5.969, 18.116], [0.543, 1.68, 16.461], [6.427, 6.006, 21.769], [9.26, 0.853, 16.034], [1.177, 6.004, 21.771], [8.187, 10.318, 13.759], [2.01, 8.666, 10.804], [3.575, 0.762, 23.775], [9.148, 2.503, 21.961], [5.416, 9.372, 18.078], [1.137, 7.755, 23.732], [1.133, 0.76, 23.726], [5.26, 0.756, 20.025], [4.23, 7.731, 18.153], [3.946, 7.352, 16.135], [10.265, 0.755, 22.252], [2.831, 9.098, 18.497], [9.411, 5.835, 11.463], [10.485, 4.231, 20.152], [7.709, 0.668, 19.949], [8.188, 3.029, 14.415], [10.261, 3.5, 16.153], [0.38, 10.402, 17.871], [3.072, 1.168, 14.842], [4.008, 0.55, 18.069], [9.637, 1.73, 13.515], [8.082, 9.807, 15.704], [2.956, 6.335, 18.891], [6.324, 2.268, 15.031], [7.984, 6.082, 14.057], [9.547, 8.634, 15.899], [3.232, 10.559, 13.252], [8.893, 7.351, 17.373], [5.056, 2.616, 18.104], [0.562, 4.022, 10.466], [1.981, 0.084, 11.541], [0.426, 5.89, 14.692], [3.73, 8.623, 14.232]]}, "run_times": ["melt and quench of 2 cells with the learned potential PET-MAD, 64 runs (166 atoms): 2,061 to 5,567 s each on 4 vCPUs (AMD EPYC, Intel Xeon).", "r²SCAN relaxation in VASP, 128 runs (166 atoms): 935 to 7,889 s each on 16 vCPUs (AMD EPYC, Intel Xeon).", "HSE06 single point in VASP, 4 runs (166 atoms): 1,552 to 1,945 s each on 16 vCPUs (AMD EPYC)."]}